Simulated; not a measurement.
{"material": "amorphous SiO₂/largely crystalline HfO₂ with an oxide layer of 75% Ta and 25% Ga", "family": "dipole layers between amorphous silica and largely crystalline hafnia", "design": {"dopant": "Ga", "codopant": "Ta", "share": 75}, "added_cations_1e14_per_cm2": {"Ga": 1.81, "Ta": 5.44}, "method": "Learned potentials made this structure. NEP89 quenched the two films, and PET-MAD relaxed them, and then, with every mass set to 25 u, melted the middle of the stack at 5000 K, held it at 3200 K for 4.5 ps, cooled it to 1400 K in 9 ps and then to 100 K, and relaxed it. r²SCAN at 500 eV (PAW, Γ point, dipole correction) then relaxed it for up to 12 steps, towards 0.12 eV/Å. Atoms tagged 0 stayed where the potentials put them, and those tagged 2 moved as one body. The undoped stacks' and crystalline oxides' values were calculated beforehand in the DFT code, with the same PAW files. A threshold shift is the vacuum step of a blank, which is the same stack with a layer of HfO₂, less this stack's.", "check_against_measurements": "This method missed its check: for six elements, differences between mean shifts were 0.32 V off, where 0.25 was allowed and predicting no change gives 0.44. That supports a large change's direction, and not its size. The other quantities are unchecked. No measured shift was compared for Ga.", "limits": "There is no silicon channel, gate metal or fixed charge, and the layer was put at the interface by hand. The potentials have no explicit long-range electrostatics. PET-MAD's energies favour large dipoles more than r²SCAN's do, so it probably exaggerates differences between layers. The slab's free faces can set its gap. The melt's height is fixed by an assumed volume for each oxide, which the added thickness mostly repeats.", "note": "This is one small glass. Its step scatters from glass to glass by 0.6 to 1.2 V, depending on the layer, so only the mean of many is a prediction. A state's shares are as the DFT code divides it among the atoms, and another division would give other shares.", "zero_of_the_shifts": "The blank only adds HfO₂ to HfO₂, which should shift nothing, yet its vacuum step lies 0.26 ± 0.05 V from that of the stack with no layer, for an unknown cause. So the zero of these shifts is unsure by about that much, and those from the blank were mostly more negative than the measured ones. This layer's mean shift is negative from the blank and positive from the stack with no layer, so the calculation doesn't show which way it moves a threshold.", "threshold_shift_of_all_cells_V": {"mean": -0.124, "standard_error": 0.075, "cells": 127, "mean_from_the_stack_with_no_layer": 0.145}, "r2SCAN": {"vacuum_step_hafnia_less_silica_eV": -1.788, "slab_gap_eV": 4.314, "highest_filled_state_shares": {"O": 0.95, "Si": 0.01, "Hf": 0.02, "Ta": 0.02, "Ga": 0.0}, "lowest_empty_state_shares": {"O": 0.42, "Si": 0.0, "Hf": 0.52, "Ta": 0.05, "Ga": 0.01}, "threshold_shift_V": 0.326, "largest_force_left_eV_per_angstrom": 0.079, "dopants": {"Ga": {"effective_coordination_number": 4.34, "oxygen_bond_angstrom": 1.885, "share_of_its_oxygens_on_Si": 0.22, "share_of_its_oxygens_on_Hf": 0.56}, "Ta": {"effective_coordination_number": 4.73, "oxygen_bond_angstrom": 1.911, "share_of_its_oxygens_on_Si": 0.27, "share_of_its_oxygens_on_Hf": 0.5}}, "Si_O_Si_bridges": 43, "oxygens_on_one_Si": 10, "O_O_bonds": 0}, "structure_from_the_learned_potentials": {"cell_angstrom": [10.5, 10.5, 30.0], "elements": "O Si O O O O O O O O O O O Si Si Si O O Si Si O O O O Si Si O Si Si O Si O Si O O O O Si O Si Si O O O Si O O O O O Si O O O O O O O Si O Si O Si O O Si Si Si Si O O O Hf O O Hf Hf O O O O O O O O O O O O Hf O O O Hf O Hf O O O O O O Hf O Hf O O Hf Hf Hf O O Hf O O O Hf Hf O O O O Hf O Hf Hf O Hf O Hf O Hf O O Hf Hf O O O Hf O O O Hf O O O O O O O Ta Ga Ta O Ta O O Ga Ta O Ta O O Ta O O O O O", "tags": "01100111000100001100110111110001100100111000001010010110000111100011001111121122222111212221111211212221112211212222112211212122112221122211121211111111111111111111111111", "positions_angstrom": [[9.02, 7.674, 6.35], [4.527, 9.872, 12.478], [10.267, 1.433, 11.6], [6.569, 7.898, 8.96], [5.704, 0.952, 8.002], [1.981, 1.051, 12.78], [5.82, 8.999, 12.739], [2.627, 1.915, 9.644], [7.184, 9.766, 6.412], [5.627, 4.313, 5.784], [6.888, 3.154, 7.669], [1.522, 3.615, 11.426], [9.786, 10.264, 6.31], [10.114, 6.482, 6.688], [3.222, 9.884, 6.63], [6.782, 3.162, 6.04], [1.815, 1.286, 15.979], [8.104, 9.37, 13.706], [4.653, 4.762, 7.05], [9.652, 3.538, 6.324], [4.962, 6.406, 10.226], [2.609, 6.725, 11.211], [3.261, 10.345, 8.182], [5.874, 2.417, 10.042], [5.772, 5.772, 13.881], [3.297, 6.217, 9.853], [1.663, 10.14, 10.566], [7.274, 8.337, 12.763], [9.175, 4.836, 8.946], [6.327, 1.685, 5.55], [5.993, 0.391, 6.478], [7.16, 10.488, 10.161], [3.386, 1.852, 13.071], [0.166, 2.249, 6.183], [3.303, 5.57, 6.625], [6.134, 4.219, 13.469], [5.41, 5.811, 8.015], [2.508, 6.942, 7.042], [4.769, 0.137, 11.051], [7.125, 2.93, 13.229], [7.62, 8.98, 9.692], [2.224, 7.022, 8.635], [3.272, 8.268, 6.55], [9.987, 6.098, 8.28], [8.67, 9.215, 6.84], [1.891, 0.118, 6.009], [7.892, 8.262, 11.204], [4.352, 3.371, 7.886], [6.63, 1.66, 12.303], [10.084, 5.055, 5.878], [0.534, 0.724, 6.712], [9.742, 4.316, 10.382], [1.067, 7.062, 6.331], [1.948, 1.261, 18.888], [5.478, 5.744, 15.502], [8.748, 9.251, 8.462], [8.274, 3.358, 5.469], [9.363, 3.619, 7.908], [5.638, 2.512, 8.475], [3.86, 2.698, 11.75], [6.132, 1.036, 10.88], [7.634, 7.425, 16.981], [3.134, 7.178, 12.665], [4.597, 10.316, 5.91], [0.81, 0.624, 8.342], [6.348, 6.304, 9.215], [2.831, 3.22, 10.587], [0.912, 0.273, 11.868], [2.168, 0.381, 9.232], [7.698, 5.417, 9.21], [7.596, 2.178, 14.619], [3.152, 4.592, 9.763], [0.274, 7.935, 18.879], [6.945, 2.911, 17.184], [7.094, 8.933, 20.892], [1.948, 0.83, 24.099], [1.899, 10.301, 20.363], [2.143, 8.656, 19.107], [3.697, 7.229, 24.53], [3.696, 10.036, 24.471], [7.195, 10.038, 24.479], [7.198, 1.979, 24.529], [3.697, 4.786, 24.476], [7.14, 3.765, 20.816], [5.774, 6.096, 18.524], [3.481, 6.83, 17.6], [8.937, 4.833, 22.523], [3.666, 0.935, 20.729], [8.946, 7.554, 22.715], [8.946, 0.832, 24.101], [5.446, 10.081, 22.517], [7.265, 0.705, 19.884], [10.439, 6.736, 17.285], [5.365, 10.247, 20.403], [0.216, 8.955, 20.841], [1.947, 6.081, 24.103], [7.443, 6.269, 20.295], [6.977, 6.837, 13.435], [8.936, 10.082, 22.517], [8.866, 8.653, 19.041], [7.195, 4.788, 24.484], [5.446, 4.832, 22.522], [5.448, 0.831, 24.103], [4.724, 3.959, 18.528], [5.51, 4.945, 20.245], [3.759, 8.938, 20.911], [3.697, 1.977, 24.529], [0.198, 3.417, 23.003], [0.173, 2.553, 18.987], [1.928, 5.076, 20.467], [1.945, 4.828, 22.521], [9.175, 3.988, 18.703], [3.699, 8.666, 23.0], [1.948, 2.302, 22.711], [5.447, 7.554, 22.718], [1.944, 10.077, 22.516], [1.696, 3.192, 15.396], [8.889, 4.869, 20.394], [0.195, 10.036, 24.469], [0.198, 7.229, 24.529], [5.145, 1.142, 18.665], [10.455, 0.962, 20.356], [0.198, 8.666, 22.999], [1.674, 9.26, 15.056], [7.197, 3.422, 23.006], [8.925, 10.138, 20.444], [7.198, 7.23, 24.531], [3.698, 3.418, 23.003], [0.301, 6.215, 20.057], [8.836, 3.013, 16.357], [0.199, 1.977, 24.528], [8.946, 6.083, 24.106], [5.449, 2.304, 22.717], [3.664, 6.172, 20.299], [7.031, 7.684, 18.921], [5.448, 6.082, 24.107], [8.947, 2.306, 22.715], [0.196, 4.787, 24.474], [4.354, 0.607, 13.511], [3.57, 2.383, 19.28], [3.797, 3.664, 20.892], [1.947, 7.551, 22.714], [0.165, 3.679, 20.874], [7.197, 8.671, 23.003], [1.941, 3.767, 19.009], [8.426, 3.535, 12.52], [0.34, 3.462, 13.848], [0.264, 3.122, 16.906], [3.266, 2.902, 14.238], [3.339, 8.795, 12.545], [9.722, 6.786, 14.162], [4.443, 5.364, 17.08], [3.756, 7.753, 19.266], [0.579, 10.387, 16.15], [9.851, 8.763, 15.585], [10.252, 3.299, 12.008], [8.949, 1.518, 18.04], [0.233, 9.485, 12.594], [7.966, 0.25, 14.898], [9.083, 6.758, 16.025], [0.384, 9.812, 17.872], [6.998, 1.259, 17.955], [2.994, 4.408, 16.397], [9.607, 0.96, 15.466], [0.442, 8.238, 14.0], [7.046, 0.075, 16.515], [8.669, 4.927, 15.882], [5.331, 8.794, 18.915], [1.85, 6.999, 13.639], [4.396, 6.318, 13.193]]}, "structure_after_r2SCAN": {"cell_angstrom": [10.5, 10.5, 30.0], "elements": "O Si O O O O O O O O O O O Si Si Si O O Si Si O O O O Si Si O Si Si O Si O Si O O O O Si O Si Si O O O Si O O O O O Si O O O O O O O Si O Si O Si O O Si Si Si Si O O O Hf O O Hf Hf O O O O O O O O O O O O Hf O O O Hf O Hf O O O O O O Hf O Hf O O Hf Hf Hf O O Hf O O O Hf Hf O O O O Hf O Hf Hf O Hf O Hf O Hf O O Hf Hf O O O Hf O O O Hf O O O O O O O Ta Ga Ta O Ta O O Ga Ta O Ta O O Ta O O O O O", "tags": "01100111000100001100110111110001100100111000001010010110000111100011001111121122222111212221111211212221112211212222112211212122112221122211121211111111111111111111111111", "positions_angstrom": [[9.02, 7.674, 6.35], [4.462, 9.83, 12.382], [10.235, 1.402, 11.521], [6.569, 7.898, 8.96], [5.704, 0.952, 8.002], [1.927, 1.023, 12.767], [5.738, 8.906, 12.503], [2.641, 1.907, 9.631], [7.184, 9.766, 6.412], [5.627, 4.313, 5.784], [6.888, 3.154, 7.669], [1.497, 3.551, 11.41], [9.786, 10.264, 6.31], [10.114, 6.482, 6.688], [3.222, 9.884, 6.63], [6.782, 3.162, 6.04], [1.66, 1.351, 15.914], [7.934, 9.42, 13.632], [4.653, 4.762, 7.05], [9.652, 3.538, 6.324], [4.947, 6.404, 10.215], [2.543, 6.708, 11.173], [3.261, 10.345, 8.182], [5.862, 2.411, 10.04], [5.731, 5.773, 13.754], [3.285, 6.205, 9.843], [1.662, 10.124, 10.55], [7.22, 8.338, 12.672], [9.175, 4.836, 8.946], [6.327, 1.685, 5.55], [5.993, 0.391, 6.478], [7.118, 10.462, 10.149], [3.346, 1.797, 13.063], [0.166, 2.249, 6.183], [3.303, 5.57, 6.625], [6.09, 4.25, 13.279], [5.41, 5.811, 8.015], [2.508, 6.942, 7.042], [4.676, 0.135, 10.968], [7.043, 2.937, 13.076], [7.62, 8.973, 9.675], [2.224, 7.022, 8.635], [3.272, 8.268, 6.55], [9.987, 6.098, 8.28], [8.67, 9.215, 6.84], [1.891, 0.118, 6.009], [7.926, 8.245, 11.164], [4.352, 3.371, 7.886], [6.535, 1.591, 12.282], [10.084, 5.055, 5.878], [0.534, 0.724, 6.712], [9.78, 4.37, 10.359], [1.067, 7.062, 6.331], [1.662, 1.39, 18.651], [5.378, 5.722, 15.351], [8.748, 9.251, 8.462], [8.274, 3.358, 5.469], [9.363, 3.619, 7.908], [5.638, 2.512, 8.475], [3.837, 2.67, 11.764], [6.067, 0.999, 10.837], [7.372, 7.562, 16.694], [3.086, 7.158, 12.615], [4.597, 10.316, 5.91], [0.81, 0.624, 8.342], [6.348, 6.304, 9.215], [2.825, 3.2, 10.59], [0.874, 0.262, 11.824], [2.168, 0.381, 9.232], [7.698, 5.417, 9.21], [7.504, 2.277, 14.506], [3.149, 4.577, 9.775], [-0.04, 8.022, 18.64], [6.683, 3.064, 16.972], [6.797, 9.056, 20.594], [1.648, 0.961, 23.806], [1.595, 10.396, 20.067], [1.84, 8.711, 18.822], [3.397, 7.359, 24.238], [3.397, 10.166, 24.178], [6.896, 10.168, 24.186], [6.899, 2.11, 24.236], [3.398, 4.917, 24.184], [6.855, 3.892, 20.524], [5.509, 6.218, 18.291], [3.294, 6.996, 17.258], [8.638, 4.964, 22.23], [3.371, 1.049, 20.458], [8.647, 7.685, 22.422], [8.647, 0.963, 23.808], [5.146, 10.212, 22.225], [6.964, 0.844, 19.648], [10.113, 6.764, 17.101], [5.07, 10.369, 20.118], [-0.085, 9.063, 20.565], [1.648, 6.211, 23.81], [7.213, 6.409, 19.994], [6.947, 6.854, 13.404], [8.637, 10.212, 22.224], [8.578, 8.772, 18.768], [6.896, 4.919, 24.192], [5.147, 4.963, 22.229], [5.149, 0.962, 23.81], [4.465, 4.071, 18.286], [5.235, 5.061, 19.981], [3.464, 9.053, 20.611], [3.398, 2.107, 24.236], [-0.102, 3.548, 22.71], [-0.088, 2.652, 18.76], [1.65, 5.202, 20.185], [1.645, 4.959, 22.228], [8.904, 4.115, 18.39], [3.4, 8.797, 22.707], [1.648, 2.433, 22.419], [5.148, 7.684, 22.425], [1.645, 10.208, 22.223], [1.543, 3.239, 15.256], [8.617, 4.995, 20.095], [-0.104, 10.167, 24.176], [-0.101, 7.359, 24.236], [4.863, 1.27, 18.406], [10.19, 1.076, 20.141], [-0.102, 8.796, 22.706], [1.597, 9.278, 15.052], [6.898, 3.553, 22.713], [8.64, 10.277, 20.148], [6.899, 7.361, 24.239], [3.398, 3.548, 22.71], [0.002, 6.324, 19.824], [8.605, 3.204, 16.207], [-0.1, 2.108, 24.235], [8.646, 6.214, 23.813], [5.15, 2.435, 22.424], [3.367, 6.296, 19.98], [6.753, 7.827, 18.628], [5.149, 6.212, 23.814], [8.648, 2.436, 22.422], [-0.103, 4.918, 24.181], [4.316, 0.536, 13.457], [3.29, 2.496, 19.02], [3.504, 3.794, 20.616], [1.648, 7.682, 22.421], [-0.13, 3.792, 20.586], [6.897, 8.802, 22.71], [1.668, 3.892, 18.745], [8.33, 3.444, 12.287], [0.191, 3.522, 13.75], [0.046, 3.192, 16.689], [3.196, 2.826, 14.246], [3.253, 8.78, 12.51], [9.642, 6.867, 13.95], [4.223, 5.475, 16.851], [3.478, 7.874, 18.946], [0.434, 10.455, 16.034], [9.764, 8.782, 15.436], [10.198, 3.277, 11.918], [8.675, 1.638, 17.855], [0.189, 9.47, 12.534], [7.825, 0.337, 14.758], [8.839, 6.887, 15.766], [0.086, 9.982, 17.772], [6.722, 1.402, 17.721], [2.747, 4.539, 16.193], [9.488, 0.965, 15.284], [0.464, 8.226, 13.92], [6.825, 0.19, 16.315], [8.419, 5.056, 15.59], [5.044, 8.925, 18.618], [1.858, 6.945, 13.648], [4.377, 6.313, 13.053]]}, "run_times": ["melt and quench of 2 cells with the learned potential PET-MAD, 64 runs (170 atoms): 2,412 to 5,219 s each on 4 vCPUs (AMD EPYC, Intel Xeon).", "r²SCAN relaxation, 128 runs (170 atoms): 120 to 754 s each on 16 vCPUs (AMD EPYC, Intel Xeon).", "HSE06 single point, 4 runs (170 atoms): 473 to 785 s each on 16 vCPUs (AMD EPYC, Intel Xeon)."]}